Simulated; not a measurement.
{"formula": "FeAl(BO3)2", "space_group": "R-3", "property": "shifts of the vibrations at Γ with pressure", "method": {"name": "harmonic modes at Γ, from force constants by displacements in r²SCAN+U, in cells with 2% less and more volume, with the shape and atoms relaxed, in the same magnetic order", "program": "The DFT code, with our own scripts for the modes and their slopes", "known_error": "We haven't tested a magnet's slopes against measurement, but in 14 insulators without moments, half of 62 measured slopes, all under 10 cm⁻¹ per GPa, were met within 0.4."}, "notes": ["A Grüneisen parameter is −d ln ν/d ln V, and a slope is that times the frequency over the bulk modulus, both at zero pressure and 0 K.", "Polar modes are taken at their transverse frequencies.", "The magnetic order lowers the symmetry, and so splits some lines. Their means are given.", "In our tests, two codes' Grüneisen parameters differed by up to 0.15 for lines above 170 cm⁻¹, and mostly by up to 0.4 for those from 90 to 150, and none under 90 was compared.", "The remaining notes are on the crystal's structure and ground state.", "In our tests on oxides, the gap in r²SCAN with a U missed measured ones by 0.5 eV on average, and was about as often too wide as too narrow.", "r²SCAN+U can choose the wrong magnetic order, or give one to a crystal that really has none."], "values": {"highest_mode_slope_cm-1_per_GPa": 4.0, "highest_mode_gruneisen_parameter": 0.66, "least_gruneisen_parameter_of_modes_from_50_cm-1": -0.15, "modes": [{"frequency_cm-1": 251, "symmetry": "Eu", "allowed_in": "infrared", "gruneisen_parameter": 1.06, "slope_cm-1_per_GPa": 1.3, "kinetic_energy_and_motion": "Fe 58%, O 33%"}, {"frequency_cm-1": 273, "symmetry": "Au", "allowed_in": "infrared", "gruneisen_parameter": 1.33, "slope_cm-1_per_GPa": 1.8, "kinetic_energy_and_motion": "Fe 52%, O 40%"}, {"frequency_cm-1": 294, "symmetry": "Eg", "allowed_in": "Raman", "gruneisen_parameter": 1.44, "slope_cm-1_per_GPa": 2.1, "kinetic_energy_and_motion": "O 85%; shifts BO₃ groups"}, {"frequency_cm-1": 329, "symmetry": "Eu", "allowed_in": "infrared", "gruneisen_parameter": 1.29, "slope_cm-1_per_GPa": 2.1, "kinetic_energy_and_motion": "O 77%; turns BO₃ groups"}, {"frequency_cm-1": 407, "symmetry": "Ag", "allowed_in": "Raman", "gruneisen_parameter": 1.04, "slope_cm-1_per_GPa": 2.1, "kinetic_energy_and_motion": "O 76%, B 24%; shifts BO₃ groups"}, {"frequency_cm-1": 415, "symmetry": "Eg", "allowed_in": "Raman", "gruneisen_parameter": 1.86, "slope_cm-1_per_GPa": 3.8, "kinetic_energy_and_motion": "O 98%; turns BO₃ groups"}, {"frequency_cm-1": 436, "symmetry": "Au", "allowed_in": "infrared", "gruneisen_parameter": 1.04, "slope_cm-1_per_GPa": 2.2, "kinetic_energy_and_motion": "Al 58%, O 22%, Fe 20%"}, {"frequency_cm-1": 447, "symmetry": "Eu", "allowed_in": "infrared", "gruneisen_parameter": 2.12, "slope_cm-1_per_GPa": 4.6, "kinetic_energy_and_motion": "Al 69%, O 26%; stretches Al–O"}, {"frequency_cm-1": 451, "symmetry": "Au", "allowed_in": "infrared", "gruneisen_parameter": 2.29, "slope_cm-1_per_GPa": 5.0, "kinetic_energy_and_motion": "O 65%, Al 24%; turns BO₃ groups"}, {"frequency_cm-1": 517, "symmetry": "Ag", "allowed_in": "Raman", "gruneisen_parameter": 1.43, "slope_cm-1_per_GPa": 3.6, "kinetic_energy_and_motion": "O 76%, B 24%; turns BO₃ groups"}, {"frequency_cm-1": 663, "symmetry": "Eg", "allowed_in": "Raman", "gruneisen_parameter": 0.64, "slope_cm-1_per_GPa": 2.1, "kinetic_energy_and_motion": "O 92%; bends BO₃ groups"}, {"frequency_cm-1": 689, "symmetry": "Eu", "allowed_in": "infrared", "gruneisen_parameter": 0.84, "slope_cm-1_per_GPa": 2.8, "kinetic_energy_and_motion": "O 90%; bends BO₃ groups"}, {"frequency_cm-1": 698, "symmetry": "Au", "allowed_in": "infrared", "gruneisen_parameter": -0.15, "slope_cm-1_per_GPa": -0.5, "kinetic_energy_and_motion": "B 75%, O 25%; bends BO₃ groups"}, {"frequency_cm-1": 750, "symmetry": "Ag", "allowed_in": "Raman", "gruneisen_parameter": 0.14, "slope_cm-1_per_GPa": 0.5, "kinetic_energy_and_motion": "B 52%, O 48%; bends BO₃ groups"}, {"frequency_cm-1": 938, "symmetry": "Ag", "allowed_in": "Raman", "gruneisen_parameter": 0.56, "slope_cm-1_per_GPa": 2.6, "kinetic_energy_and_motion": "O 100%; stretches B–O symmetrically"}, {"frequency_cm-1": 953, "symmetry": "Au", "allowed_in": "infrared", "gruneisen_parameter": 0.61, "slope_cm-1_per_GPa": 2.8, "kinetic_energy_and_motion": "O 99%; stretches B–O symmetrically"}, {"frequency_cm-1": 1237, "symmetry": "Eu", "allowed_in": "infrared", "gruneisen_parameter": 0.66, "slope_cm-1_per_GPa": 4.0, "kinetic_energy_and_motion": "B 74%, O 26%; stretches B–O antisymmetrically"}, {"frequency_cm-1": 1249, "symmetry": "Eg", "allowed_in": "Raman", "gruneisen_parameter": 0.66, "slope_cm-1_per_GPa": 4.0, "kinetic_energy_and_motion": "B 76%, O 24%; stretches B–O antisymmetrically"}], "bulk_modulus_GPa": 205, "percent_change_of_axes_for_1_percent_of_volume": {"a": 0.24, "c": 0.51}}, "structure": {"cell": {"a": 4.551, "c": 14.162}, "sites": [["Fe", "3a", 0, 0, 0], ["Al", "3b", 0, 0, 0.5], ["B", "6c", 0, 0, 0.2462], ["O", "18f", 0.0141, 0.3093, 0.2468]], "relaxed_in": "r²SCAN+U (U = 2.5 eV on Fe)", "starting_structure": "a calculated one from the Alexandria database"}, "ground_state": {"method": "r²SCAN+U", "program": "dft", "energy_above_hull_meV_per_atom": 5, "magnetic_order": "antiferromagnetic"}, "notes_on_the_results": {"notes": ["A separate calculation of its harmonic spectrum, by frozen waves, found no imaginary mode at its own wavevectors."]}, "run_times": {"this_property": ["r²SCAN+U relaxation in a fixed cell, 9 runs (20 atoms, 224 k-points, spin-polarised): from 18 s (1 step) to 53 s (5 steps) on 16 vCPUs (AMD EPYC), summing to 5.4 min.", "r²SCAN+U finite-difference Γ-point phonons with their ground state, 3 runs (20 atoms, 90 k-points, spin-polarised): 5.0 to 12 min each on 16 vCPUs (Intel Xeon), summing to 23 min.", "Together these used 7.6 vCPU-hours."]}}